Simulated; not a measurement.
{"formula": "CsPbCoCl5", "space_group": "C2/c", "property": "electric field gradients and quadrupole couplings", "method": {"name": "r²SCAN+U+rVV10 (U = 2.3 eV on Co)", "program": "dft", "known_error": "In our tests on 74 crystals, none a known magnet or with a U, 83 quadrupole couplings lay typically 10% from the measured ones, but small ones can be far off, and in four salts with nearly degenerate d orbitals Fe's Mössbauer splittings were mostly 1.6 to 3 times too large."}, "notes": ["The gradients are for atoms at rest. Vzz is the tensor's principal value of largest size. A coupling is the size of eQVzz/h, for the isotope's tabulated quadrupole moment Q (Stone, IAEA, INDC(NDS)-0833, 2021). A site's number counts its element's sites in the structure's order.", "Spin–orbit coupling is left out, which can move the gradients at and beside Pb. In our tests it moved some heavy elements' by next to nothing, and Bi's in Bi₂Se₃ by over half.", "We haven't compared a gradient at Pb with measurement, so the known error doesn't cover it.", "The gradients are those of the magnetic state, whose order, uneven filling of the orbitals or slight distortion can give a site a gradient or an asymmetry that the structure's symmetry forbids. Where it makes a site's atoms differ, the largest is given. An NQR line leaves out the hyperfine field of that order, which would split it.", "The remaining notes are on the crystal's structure and ground state.", "In our tests on five chlorides and bromides, the gap in r²SCAN with a U was up to 1.5 eV too narrow.", "With spin–orbit coupling a gap in r²SCAN+U+rVV10 is usually too narrow, so it needn't be nearer the real one than the gap without.", "r²SCAN+U+rVV10 can choose the wrong magnetic order, or give one to a crystal that really has none."], "caution": "The crystal's structure or ground state is in some doubt; see the notes after the results.", "structure": {"cell": {"a": 9.234, "b": 12.662, "c": 9.849, "beta": 114.88}, "sites": [["Cs", "4e", 0, 0.3578, 0.25], ["Pb", "4a", 0, 0, 0], ["Co", "4e", 0, 0.6895, 0.25], ["Cl", "4e", 0, 0.0979, 0.25], ["Cl", "8f", 0.1113, 0.2109, 0.6258], ["Cl", "8f", 0.1791, 0.414, 0.9371]], "relaxed_in": "r²SCAN+U+rVV10 (U = 2.3 eV on Co)", "starting_structure": "a calculated one from the Alexandria database"}, "values": {"sites": {"Cs": {"Vzz_1e21_V_per_m2": 7.12, "asymmetry": 0.65, "isotope": "133Cs", "quadrupole_coupling_size_MHz": 0.59, "highest_NQR_line_MHz": 0.121}, "Pb": {"Vzz_1e21_V_per_m2": -23.6, "asymmetry": 0.32}, "Co": {"Vzz_1e21_V_per_m2": -1.76, "asymmetry": 0.61, "isotope": "59Co", "quadrupole_coupling_size_MHz": 17.9, "highest_NQR_line_MHz": 3.69}, "Cl1": {"Vzz_1e21_V_per_m2": 5.72, "asymmetry": 0.57, "Vzz_axis": "along c", "isotope": "35Cl", "quadrupole_coupling_size_MHz": 11.3, "highest_NQR_line_MHz": 5.95}, "Cl2": {"Vzz_1e21_V_per_m2": 9.38, "asymmetry": 0.49, "Vzz_axis": "at 15° to its shortest bond (to Co)", "isotope": "35Cl", "quadrupole_coupling_size_MHz": 18.5, "highest_NQR_line_MHz": 9.63}, "Cl3": {"Vzz_1e21_V_per_m2": 9.9, "asymmetry": 0.36, "Vzz_axis": "at 12° to its shortest bond (to Co)", "isotope": "35Cl", "quadrupole_coupling_size_MHz": 19.6, "highest_NQR_line_MHz": 9.98}}}, "ground_state": {"method": "r²SCAN+U+rVV10", "program": "dft", "energy_above_hull_meV_per_atom": 84, "magnetic_order": "antiferromagnetic"}, "notes_on_the_results": {"notes": ["By Löwdin's projections, Cl1's p orbital along the axis of Vzz holds 1.73 electrons, and the two across it 1.87 each on average; Cl2's p orbital along the axis of Vzz holds 1.76 electrons, and the two across it 1.89 each on average; Cl3's p orbital along the axis of Vzz holds 1.75 electrons, and the two across it 1.90 each on average. These counts move charge from anions to cations, so they compare only between sites with like neighbours, and to about 0.03 electron. In our tests an imbalance of under 0.2 electron followed the gradient poorly.", "The remaining notes are on the crystal's structure and ground state.", "The electrons with a U may settle in several states, and this is the lowest that a search found in this cell."]}, "run_times": {"this_property": ["r²SCAN+U+rVV10 single point with electric field gradients (16 atoms, 84 k-points, spin-polarised): 73 s on 16 vCPUs (AMD EPYC).", "r²SCAN+U+rVV10 single point (16 atoms, 84 k-points, spin-polarised): 91 s on 16 vCPUs (AMD EPYC).", "Together these used 44 vCPU-minutes."]}}